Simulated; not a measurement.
{"formula": "Cs3MnO3", "space_group": "P-1", "property": "band gap", "method": {"name": "HSE06, without phonons or spin–orbit coupling", "program": "dft", "known_error": "In our tests on 44 magnetic insulators of 3d metals, HSE06 missed the measured gap, mostly an edge of absorption, by 0.7 eV on average, and was usually too wide."}, "notes": ["Excitations within a partly filled d shell can absorb light far below this gap.", "Coordinates of k are in the reciprocal axes of the conventional cell.", "The remaining notes are on the crystal's structure and ground state.", "r²SCAN can choose the wrong magnetic order, or give one to a crystal that really has none."], "structure": {"cell": {"a": 6.959, "b": 7.392, "c": 7.363, "alpha": 77.99, "beta": 63.38, "gamma": 89.33}, "sites": [["Cs", "2i", 0.0094, 0.1594, 0.1445], ["Cs", "2i", 0.4304, 0.9548, 0.292], ["Cs", "2i", 0.4618, 0.5337, 0.7487], ["Mn", "2i", 0.0061, 0.6469, 0.3401], ["O", "2i", 0.1391, 0.6004, 0.5259], ["O", "2i", 0.2208, 0.2299, 0.676], ["O", "2i", 0.2383, 0.7736, 0.097]], "relaxed_in": "r²SCAN", "starting_structure": "a calculated one from the Open Quantum Materials Database"}, "values": {"band_gap_eV": 3.13, "gap_type": "indirect", "valence_top_at": "zone-boundary point k = (0, 0.5, 0.5)", "conduction_bottom_at": "Γ", "least_direct_gap_eV": 3.21, "least_direct_gap_at": "Γ"}, "ground_state": {"method": "r²SCAN", "program": "dft", "energy_above_hull_meV_per_atom": 0, "band_gap_eV": 1.8, "magnetic_order": "antiferromagnetic"}, "run_times": {"this_property": ["HSE06 single point with band energies (14 atoms, 3×3×3 k-mesh, bands at 3 k-points, spin-polarised): 4.2 min on 16 vCPUs (AMD EPYC)."]}}